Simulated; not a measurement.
{"formula": "Mg2PdPt", "space_group": "I4/mmm", "property": "electric field gradients and quadrupole couplings", "method": {"name": "r²SCAN", "program": "our DFT code", "known_error": "These runs use's own PAW data, which differ from the ground state's."}, "notes": ["The gradients are for atoms at rest. Vzz is the tensor's principal value of largest size. A coupling is the size of eQVzz/h, for the isotope's tabulated quadrupole moment Q (Stone, IAEA, INDC(NDS)-0833, 2021).", "Spin–orbit coupling is left out, which can move the gradients at and beside Pt. In our tests it moved some heavy elements' by next to nothing, and Bi's in Bi₂Se₃ by over half.", "We haven't compared a gradient at Pt with measurement, so the known error doesn't cover it."], "caution": "Some of these results are doubtful; see the notes after them.", "structure": {"cell": {"a": 4.274, "c": 6.806}, "sites": [["Mg", "4d", 0, 0.5, 0.25], ["Pd", "2a", 0, 0, 0], ["Pt", "2b", 0, 0, 0.5]], "relaxed_in": "r²SCAN", "starting_structure": "a calculated one from the Open Quantum Materials Database"}, "values": {"sites": {"Mg": {"Vzz_1e21_V_per_m2": -0.49, "asymmetry": 0.0, "isotope": "25Mg", "quadrupole_coupling_size_MHz": 2.36, "highest_NQR_line_MHz": 0.707}, "Pd": {"Vzz_1e21_V_per_m2": 4.56, "asymmetry": 0.0, "isotope": "105Pd", "quadrupole_coupling_size_MHz": 72.8, "highest_NQR_line_MHz": 21.9}, "Pt": {"Vzz_1e21_V_per_m2": 12.7, "asymmetry": 0.0, "Vzz_axis": "along c"}}}, "ground_state": {"method": "r²SCAN", "program": "our DFT code", "energy_above_hull_meV_per_atom": 0, "magnetic_order": "none"}, "notes_on_the_results": {"notes": ["By Löwdin's projections in our DFT code, Pt's d orbitals hold 9.46 electrons, and dxy + dx²−y² − (dxz + dyz)/2 − dz² is −0.03, with z along the axis of Vzz. These counts move charge from anions to cations, so they compare only between sites with like neighbours, and to about 0.03 electron. A positive imbalance makes Vzz more positive, but uneven p orbitals, which aren't counted, often outweigh it.", "The gradient at Pd and Pt is what is left of large parts that cancel. In our repeats of gradients over 0.3 × 10²¹ V/m² that passed our other checks, our DFT code's and VASP's sizes differed by over a quarter at 3 of 36 sites of Pd.", "At Mg and Pd, a coarser mesh of k-points may change the gradient by up to a quarter, or by 0.04 × 10²¹ V/m² where it is small."]}, "run_times": {"this_property": ["Our DFT code, r²SCAN single point with electric field gradients (4 atoms, 26×26×26 k-mesh): 59 s on 4 vCPUs (Intel Xeon).", "Our DFT code, r²SCAN single point with electric field gradients on a coarser k-mesh as a check (4 atoms, 19×19×19 k-mesh): 18 s on 4 vCPUs (Intel Xeon).", "Our DFT code, r²SCAN single point (4 atoms, 3,456 k-points): 17 s on 4 vCPUs (AMD EPYC).", "Together these used 6.3 vCPU-minutes."]}}